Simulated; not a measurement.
{"material": "HfO2 with La on 6.25% of the cation sites and compensating vacancies on 1.56% of the O sites, stress-free", "wanted": "its permittivity, stiffness and piezoelectric constants", "series": ["Fluorite oxides with 2 La on cation sites and 1 anion vacancy, in a cell of 32 formula units, stress-free: the host changes", "HfO2 with 2 X on cation sites and 1 anion vacancy, in a cell of 32 formula units, stress-free: the element X changes", "HfO2 with 2n La on cation sites and n anion vacancies, in a cell of 32 formula units, stress-free: the number n changes", "HfO2 with 2 La on cation sites and 1 anion vacancy, in a cell of 32 formula units, stress-free: the dopants' arrangement changes"], "method": "Plane-wave PAW DFT in our DFT code, at 0 K, in a neutral periodic cell of 32 formula units, Hf30La2O63, with a smooth cutoff centred at 570 eV (510 in HSE06). Structures were searched with the learned potential PET-MAD, and relaxed on the forces of r²SCAN+rVV10. The cations are in one fixed quasi-random arrangement. Vacancies and guest anions are on the lowest sites that a search of each stress-free phase found. The search for the tetragonal phase leans against forms in which Hf and Zr lose their eighth bond, so such a form can lie lower. The cell's edges are relaxed and its angles held, but for the monoclinic one. Values in r²SCAN, PBEsol, LDA and HSE06 are each relaxed again in that functional, on its own lattice. Gaps are between the last filled and the first empty level on four k-points that include Γ, after a search for lower electronic states. Optical permittivities and Born charges are by perturbation theory, on k-points that our DFT code refines. The ions' harmonic response, the stiffness and the Berry phases are by finite differences on the k-point (¼, ¼, ¼), and in HSE06 on those four points.", "definitions": "Permittivities are relative and at fixed strain, stiffnesses are at fixed field, and piezoelectric constants are the proper ones. All are those of one domain, with no part from moving walls, hopping defects or a change of phase. Axes 1, 2 and 3 are x, y and z, which lie along or near each cell's a, b and c. In the polar phase a is the long axis, and c points along the polarisation as counted from the fluorite structure. The tetragonal phase has a cell like the fluorite's, and its fourfold axis is that of its largest shift, which is usually a. d33f is along c, with the plane across it clamped. A mean is a third of the trace. The effective polar frequency is that at which one vibration with all the Born charges' strength would give the ions' part of the permittivity. The shifts are means along axis 3, for a field or a strain along it, and linearity is tested only there. Coordinations are Hoppe's effective ones.", "known_errors": ["Mean errors of r²SCAN+rVV10 against measurements at room temperature, with marks that were set beforehand: monoclinic and polar fluorites' static permittivity, 17% on 4 values (mark 25%); bulk yttria-stabilised zirconia's static permittivity, 21% on 4 values (mark 20%) and 44% on 1 change with doping, which misses; doped tetragonal and cubic films' static permittivity, 41% on 6 values (mark 25%), which misses; yttria-stabilised zirconia's optical permittivity, 9% on 1 value (mark 10%).", "For HfO2 and its alloys alone, the sizes were off by these amounts: static permittivity −31 to +145% (8 values).", "For ZrO2 and its alloys alone, the sizes were off by these amounts: static permittivity −11 to +27% (6 values); optical permittivity +9% (1 value).", "Laboratories differ by up to about half on these permittivities. Stiffnesses, piezoelectric constants, strained films and uncompensated vacancies weren't checked against measurements.", "Against denser k-meshes, in one or two doped cells, the semilocal permittivities, stiffnesses and e33 moved by 0.2% at most, and the shears' e by under 2%, but the one k-point splits tetragonal HfO2's two equal principal values by up to 6%.", "In 16 polar cells VASP, along our DFT code's patterns of shifts, differed on average by 2.9% in the ions' part of ε33, 3.7% in e33 and 0.6% in C33.", "In 3 doped hafnias, the standard deviation between two or three quasi-random arrangements was 0 to 2% in the monoclinic phase's mean static permittivity, 1 to 5% in the polar one's, 18 to 39% in the tetragonal one's and 7 to 43% in e33.", "In 5 doped zirconias, the standard deviation between two or three quasi-random arrangements was 0 to 1% in the monoclinic phase's mean static permittivity, 1 to 10% in the polar one's, 2 to 7% in the tetragonal one's and 3 to 32% in e33."], "doubts": ["Some of these results are doubtful; see the notes after them."], "phases": {"polar orthorhombic (Pca2₁)": {"mean_static_permittivity": {"r²SCAN+rVV10": 22.0, "r²SCAN": 22.8, "PBEsol": 23.3, "LDA": 22.0, "HSE06": 22.0}, "static_permittivity_11_22_33": {"r²SCAN+rVV10": [19.7, 23.1, 23.1], "r²SCAN": [20.4, 24.0, 23.8], "PBEsol": [20.9, 25.0, 24.0], "LDA": [19.8, 23.6, 22.6], "HSE06": [19.6, 23.0, 23.3]}, "mean_optical_permittivity": {"r²SCAN+rVV10": 4.71, "r²SCAN": 4.68, "PBEsol": 5.11, "LDA": 5.14, "HSE06": 4.39}, "e33_C_per_m2": {"r²SCAN+rVV10": -1.46, "r²SCAN": -1.35, "PBEsol": -1.4, "LDA": -1.54, "HSE06": -1.37}, "e31_C_per_m2": {"r²SCAN+rVV10": -1.62, "r²SCAN": -1.92, "PBEsol": -1.57, "LDA": -1.27, "HSE06": -1.96}, "e32_C_per_m2": {"r²SCAN+rVV10": -1.53, "r²SCAN": -1.55, "PBEsol": -1.46, "LDA": -1.41, "HSE06": -1.5}, "e15_C_per_m2": {"r²SCAN+rVV10": -0.29, "r²SCAN": -0.39, "PBEsol": -0.28, "LDA": -0.19, "HSE06": -0.42}, "e24_C_per_m2": {"r²SCAN+rVV10": 0.58, "r²SCAN": 0.55, "PBEsol": 0.61, "LDA": 0.65, "HSE06": 0.46}, "d33_pm_per_V": {"r²SCAN+rVV10": -2.3, "r²SCAN": -1.8, "PBEsol": -2.3, "LDA": -2.9, "HSE06": -1.9}, "d31_pm_per_V": {"r²SCAN+rVV10": -2.8, "r²SCAN": -4.3, "PBEsol": -2.9, "LDA": -1.5, "HSE06": -4.7}, "d32_pm_per_V": {"r²SCAN+rVV10": -2.2, "r²SCAN": -2.1, "PBEsol": -2.2, "LDA": -2.1, "HSE06": -1.8}, "d15_pm_per_V": {"r²SCAN+rVV10": -3.5, "r²SCAN": -5.0, "PBEsol": -3.6, "LDA": -2.1, "HSE06": -5.5}, "d24_pm_per_V": {"r²SCAN+rVV10": 6.3, "r²SCAN": 6.1, "PBEsol": 7.2, "LDA": 7.2, "HSE06": 5.0}, "d33f_pm_per_V": {"r²SCAN+rVV10": -3.93, "r²SCAN": -3.62, "PBEsol": -3.93, "LDA": -4.16, "HSE06": -3.62}, "C11_C22_C33_GPa": {"r²SCAN+rVV10": [369, 376, 378], "r²SCAN": [343, 374, 379], "PBEsol": [352, 362, 363], "LDA": [390, 380, 376], "HSE06": [335, 382, 384]}, "C23_C13_C12_GPa": {"r²SCAN+rVV10": [128, 113, 143], "r²SCAN": [126, 104, 132], "PBEsol": [124, 112, 139], "LDA": [133, 128, 157], "HSE06": [125, 98, 129]}, "C44_C55_C66_GPa": {"r²SCAN+rVV10": [92, 85, 120], "r²SCAN": [90, 78, 115], "PBEsol": [86, 79, 113], "LDA": [91, 88, 123], "HSE06": [92, 76, 114]}, "Hill_bulk_and_shear_moduli_GPa": {"r²SCAN+rVV10": [210, 107], "r²SCAN": [202, 104], "PBEsol": [203, 101], "LDA": [220, 107], "HSE06": [200, 104]}, "gap_eV": {"r²SCAN+rVV10": 3.98, "r²SCAN": 4.03, "PBEsol": 3.51, "LDA": 3.48, "HSE06": 5.11}, "lattice_constants_A": {"r²SCAN+rVV10": [5.263, 5.043, 5.09], "r²SCAN": [5.281, 5.057, 5.106], "PBEsol": [5.259, 5.044, 5.088], "LDA": [5.211, 5.003, 5.043], "HSE06": [5.28, 5.062, 5.108]}, "what_explains_them_in_r²SCAN+rVV10": {"volume_per_cation_site_A3": 33.78, "density_g_per_cm3": 10.201, "by_element": {"La": {"coordination": 6.5, "bond_A": 2.388, "bader_charge_e": 2.14, "mean_born_charge_e": 4.29, "shift_against_O_pm_per_MV_per_cm": 0.89, "shift_against_O_pm_per_percent_of_strain": -1.94}, "Hf": {"coordination": 6.6, "bond_A": 2.13, "bader_charge_e": 2.72, "mean_born_charge_e": 5.18, "shift_against_O_pm_per_MV_per_cm": 0.76, "shift_against_O_pm_per_percent_of_strain": -1.03}, "O": {"coordination": 3.3, "bond_A": 2.134, "bader_charge_e": -1.37, "mean_born_charge_e": -2.6}}, "largest_shear_stress_that_the_held_shape_leaves_GPa": 0.4, "anions'_mean_polar_shift_A": 0.277, "vacancies'_and_guest_anions'_sites": [{"what": "anion vacancy", "bonded_sites": ["Hf", "Hf", "La"], "nearest_dopant_A": 2.0}], "effective_polar_frequency_per_cm": 297, "ions'_part_of_the_permittivity_33": {"linear": 18.4, "between fields of ±1 MV/cm": 18.4}, "with_the_ions_clamped": {"e33_C_per_m2": 0.58, "C33_GPa": 436}, "ions'_part_of_e33_C_per_m2": {"linear": -2.04, "between strains of ±0.5%": -2.04}}}, "tetragonal (P4₂/nmc)": {"mean_static_permittivity": {"r²SCAN+rVV10": 39.4, "r²SCAN": 33.8, "PBEsol": 38.9, "LDA": 33.9, "HSE06": 34.4}, "static_permittivity's_principal_values": {"r²SCAN+rVV10": [25.0, 32.5, 60.6], "r²SCAN": [25.2, 30.8, 45.3], "PBEsol": [26.1, 34.1, 56.5], "LDA": [24.3, 30.7, 46.5], "HSE06": [25.2, 30.1, 47.8]}, "mean_optical_permittivity": {"r²SCAN+rVV10": 4.72, "r²SCAN": 4.69, "PBEsol": 5.13, "LDA": 5.16, "HSE06": 4.41}, "Hill_bulk_and_shear_moduli_GPa": {"r²SCAN+rVV10": [201, 63]}, "gap_eV": {"r²SCAN+rVV10": 4.68, "r²SCAN": 4.72, "PBEsol": 4.19, "LDA": 4.17, "HSE06": 5.92}, "lattice_constants_A": {"r²SCAN+rVV10": [5.151, 5.112, 5.117], "r²SCAN": [5.17, 5.126, 5.137], "PBEsol": [5.144, 5.108, 5.113], "LDA": [5.095, 5.065, 5.068], "HSE06": [5.166, 5.125, 5.135]}, "share_of_Hf_and_Zr_with_eight_bonds_of_those_that_vacancies_allow": {"r²SCAN+rVV10": 0.46, "r²SCAN": 0.3, "PBEsol": 0.5, "LDA": 0.5, "HSE06": 0.3}, "what_explains_them_in_r²SCAN+rVV10": {"volume_per_cation_site_A3": 33.69, "density_g_per_cm3": 10.23, "by_element": {"La": {"coordination": 7.8, "bond_A": 2.44, "bader_charge_e": 2.15, "mean_born_charge_e": 4.22, "shift_against_O_pm_per_MV_per_cm": 0.68}, "Hf": {"coordination": 6.7, "bond_A": 2.135, "bader_charge_e": 2.73, "mean_born_charge_e": 5.22, "shift_against_O_pm_per_MV_per_cm": 1.56}, "O": {"coordination": 3.4, "bond_A": 2.145, "bader_charge_e": -1.37, "mean_born_charge_e": -2.62}}, "largest_shear_stress_that_the_held_shape_leaves_GPa": 0.8, "anions'_mean_tetragonal_shift_along_a_b_c_A": [0.21, 0.03, 0.13], "vacancies'_and_guest_anions'_sites": [{"what": "anion vacancy", "bonded_sites": ["Hf", "Hf", "Hf", "Hf"], "nearest_dopant_A": 4.2}], "effective_polar_frequency_per_cm": 210, "ions'_part_of_the_permittivity_33": {"linear": 35.3, "between fields of ±1 MV/cm": 37.3}}}, "monoclinic (P2₁/c)": {"mean_static_permittivity": {"r²SCAN+rVV10": 18.1, "r²SCAN": 18.5, "PBEsol": 19.0, "LDA": 18.1, "HSE06": 17.9}, "static_permittivity's_principal_values": {"r²SCAN+rVV10": [15.1, 19.0, 20.1], "r²SCAN": [15.6, 19.4, 20.7], "PBEsol": [15.9, 19.9, 21.3], "LDA": [15.1, 19.0, 20.4], "HSE06": [15.3, 18.5, 19.8]}, "mean_optical_permittivity": {"r²SCAN+rVV10": 4.58, "r²SCAN": 4.54, "PBEsol": 4.94, "LDA": 4.98, "HSE06": 4.25}, "Hill_bulk_and_shear_moduli_GPa": {"r²SCAN+rVV10": [167, 96]}, "gap_eV": {"r²SCAN+rVV10": 4.09, "r²SCAN": 4.11, "PBEsol": 3.58, "LDA": 3.55, "HSE06": 5.18}, "lattice_constants_A": {"r²SCAN+rVV10": [5.268, 5.111, 5.227], "r²SCAN": [5.31, 5.138, 5.225], "PBEsol": [5.286, 5.121, 5.217], "LDA": [5.224, 5.071, 5.182], "HSE06": [5.325, 5.155, 5.216]}, "what_explains_them_in_r²SCAN+rVV10": {"angles_deg": [90.0, 90.0, 98.7], "volume_per_cation_site_A3": 34.78, "density_g_per_cm3": 9.907, "by_element": {"La": {"coordination": 6.1, "bond_A": 2.356, "bader_charge_e": 2.13, "mean_born_charge_e": 4.3, "shift_against_O_pm_per_MV_per_cm": 0.64}, "Hf": {"coordination": 6.6, "bond_A": 2.127, "bader_charge_e": 2.72, "mean_born_charge_e": 5.12, "shift_against_O_pm_per_MV_per_cm": 0.53}, "O": {"coordination": 3.4, "bond_A": 2.133, "bader_charge_e": -1.36, "mean_born_charge_e": -2.57}}, "largest_shear_stress_that_the_held_shape_leaves_GPa": 0.3, "vacancies'_and_guest_anions'_sites": [{"what": "anion vacancy", "bonded_sites": ["Hf", "Hf", "La"], "nearest_dopant_A": 2.1}], "effective_polar_frequency_per_cm": 331, "ions'_part_of_the_permittivity_33": {"linear": 14.3, "between fields of ±1 MV/cm": 14.3}}}}, "changes": {"from": "HfO2, stress-free", "the polar phase's mean static permittivity": {"r²SCAN+rVV10": 1.1, "r²SCAN": 1.2, "PBEsol": 1.0, "LDA": 0.9, "HSE06": 1.2, "methods_agree_on_the_sign": "yes"}, "the polar phase's e33, in C/m²": {"r²SCAN+rVV10": -0.06, "r²SCAN": -0.08, "PBEsol": -0.06, "LDA": -0.07, "HSE06": -0.07, "methods_agree_on_the_sign": "yes"}, "the polar phase's d33 with its plane clamped, in pm/V": {"r²SCAN+rVV10": -0.51, "r²SCAN": -0.52, "PBEsol": -0.51, "LDA": -0.52, "HSE06": -0.51, "methods_agree_on_the_sign": "yes"}, "the tetragonal phase's mean static permittivity": {"r²SCAN+rVV10": -40.2, "r²SCAN": -88.3, "PBEsol": -46.5, "LDA": -22.3, "HSE06": -46.9, "methods_agree_on_the_sign": "yes"}, "the monoclinic phase's mean static permittivity": {"r²SCAN+rVV10": 0.8, "r²SCAN": 0.9, "PBEsol": 0.8, "LDA": 0.6, "HSE06": 0.9, "methods_agree_on_the_sign": "yes"}}, "r²SCAN+rVV10_structure_of_the_polar_phase": {"cell_A": [[10.527, 0.0, 0.0], [0.0, 10.087, 0.0], [0.0, 0.0, 10.18]], "fractional_positions": {"La": "0.9925 0.0006 0.9940; 0.7530 0.5090 0.7523", "Hf": "0.9842 0.9906 0.5010; 0.0213 0.7521 0.7451; 0.0200 0.7565 0.2482; 0.9874 0.4879 0.0001; 0.9836 0.4893 0.4973; 0.0133 0.2603 0.7477; 0.0180 0.2628 0.2552; 0.7641 0.9838 0.7424; 0.7672 0.9951 0.2556; 0.7386 0.7674 0.0188; 0.7357 0.7613 0.4926; 0.7674 0.4900 0.2496; 0.7323 0.2572 0.0023; 0.7339 0.2560 0.4998; 0.4839 0.9912 0.9983; 0.4820 0.9932 0.4967; 0.4976 0.7641 0.7407; 0.5152 0.7582 0.2478; 0.4860 0.4883 0.0056; 0.4862 0.4870 0.5037; 0.5150 0.2514 0.7513; 0.5171 0.2580 0.2514; 0.2605 0.9912 0.7500; 0.2672 0.9917 0.2490; 0.2373 0.7531 0.9989; 0.2329 0.7574 0.4964; 0.2682 0.4847 0.7492; 0.2696 0.4910 0.2539; 0.2348 0.2632 0.0052; 0.2340 0.2563 0.5002", "O": "0.8529 0.8349 0.8657; 0.8837 0.8482 0.6223; 0.8697 0.8563 0.3762; 0.8751 0.8462 0.1350; 0.9506 0.5850 0.8182; 0.8242 0.5940 0.5456; 0.9380 0.5852 0.3079; 0.8107 0.5840 0.0487; 0.8746 0.3377 0.8817; 0.8836 0.3530 0.6212; 0.8657 0.3556 0.3758; 0.8842 0.3597 0.1295; 0.9277 0.0835 0.7839; 0.8089 0.0795 0.5569; 0.9356 0.0913 0.3197; 0.8057 0.0960 0.0838; 0.6136 0.8596 0.8744; 0.6269 0.8890 0.6238; 0.6144 0.8924 0.3751; 0.6313 0.9017 0.1276; 0.5836 0.6468 0.5907; 0.6867 0.6638 0.3131; 0.5722 0.6572 0.0714; 0.6083 0.3779 0.8832; 0.6255 0.3799 0.6214; 0.6195 0.3971 0.3751; 0.6336 0.3933 0.1280; 0.6775 0.1422 0.8289; 0.5671 0.1520 0.5738; 0.6798 0.1604 0.3237; 0.5598 0.1601 0.0729; 0.3640 0.8555 0.8718; 0.3779 0.8573 0.6189; 0.3654 0.8548 0.3713; 0.3893 0.8551 0.1207; 0.4594 0.5882 0.8244; 0.3272 0.5947 0.5766; 0.4371 0.5920 0.3267; 0.3230 0.5901 0.0746; 0.3661 0.3561 0.8758; 0.3832 0.3522 0.6263; 0.3698 0.3558 0.3783; 0.3828 0.3540 0.1286; 0.4300 0.0845 0.8188; 0.3159 0.0905 0.5723; 0.4333 0.0905 0.3215; 0.3158 0.0868 0.0679; 0.1255 0.8775 0.8634; 0.1331 0.8939 0.6198; 0.1162 0.8940 0.3744; 0.1463 0.8813 0.1308; 0.1966 0.6521 0.8189; 0.0729 0.6553 0.5682; 0.1851 0.6574 0.3218; 0.0659 0.6613 0.0651; 0.1207 0.3910 0.8770; 0.1354 0.3930 0.6277; 0.1204 0.3951 0.3778; 0.1368 0.4073 0.1284; 0.1732 0.1503 0.8319; 0.0669 0.1615 0.5657; 0.1865 0.1597 0.3227; 0.0755 0.1807 0.0847"}}, "notes_on_the_results": {"doubts": ["In every method the tetragonal cell has distorted with the cell's own period, and only 30 to 50% of the Hf and Zr that could have eight bonds keep them. That can halve its permittivity."]}, "run_times": ["one phase's search with PET-MAD, and its r²SCAN+rVV10 relaxations in our DFT code, 3 runs (95 atoms): 858 to 1,391 s each on 4 vCPUs (AMD EPYC).", "one phase's search with PET-MAD, and its r²SCAN+rVV10 relaxations in our DFT code, 3 runs (95 atoms): 836 to 1,743 s each on 8 vCPUs (AMD EPYC).", "r²SCAN+rVV10 relaxations and responses to fields and strains, for 3 phases, in our DFT code (95 atoms): 5,421 s on 8 vCPUs (AMD EPYC).", "the phases relaxed again in r²SCAN, in our DFT code, with steps from PET-MAD (95 atoms): 247 s on 4 vCPUs (AMD EPYC).", "r²SCAN relaxations and responses to fields and strains, for 3 phases, in our DFT code (95 atoms): 2,660 s on 8 vCPUs (AMD EPYC).", "the phases relaxed again in PBEsol, in our DFT code, with steps from PET-MAD (95 atoms): 193 s on 4 vCPUs (AMD EPYC).", "PBEsol relaxations and responses to fields and strains, for 3 phases, in our DFT code (95 atoms): 2,272 s on 8 vCPUs (AMD EPYC).", "the phases relaxed again in LDA, in our DFT code, with steps from PET-MAD (95 atoms): 232 s on 4 vCPUs (AMD EPYC).", "LDA relaxations and responses to fields and strains, for 3 phases, in our DFT code (95 atoms): 1,682 s on 8 vCPUs (AMD EPYC).", "HSE06 relaxations and responses to fields and strains, for 3 phases, in our DFT code (95 atoms): 516 s on one H200."]}